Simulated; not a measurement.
{"formula": "NaTlPuBr6", "space_group": "P-31c", "property": "electric field gradients and quadrupole couplings", "method": {"name": "r²SCAN+U (U = 1 eV on Pu)", "program": "dft", "known_error": "In our tests on 74 crystals, none a known magnet or with a U, 83 quadrupole couplings lay typically 10% from the measured ones, but small ones can be far off, and in four salts with nearly degenerate d orbitals Fe's Mössbauer splittings were mostly 1.6 to 3 times too large."}, "notes": ["The gradients are for atoms at rest. Vzz is the tensor's principal value of largest size. A coupling is the size of eQVzz/h, for the isotope's tabulated quadrupole moment Q (Stone, IAEA, INDC(NDS)-0833, 2021).", "Spin–orbit coupling is left out, which can move the gradients at and beside Tl and Pu. In our tests it moved some heavy elements' by next to nothing, and Bi's in Bi₂Se₃ by over half.", "We haven't compared a gradient at Tl with measurement, so the known error doesn't cover it.", "The gradients are those of the magnetic state, whose order, uneven filling of the orbitals or slight distortion can give a site a gradient or an asymmetry that the structure's symmetry forbids. Where it makes a site's atoms differ, the largest is given. An NQR line leaves out the hyperfine field of that order, which would split it.", "The remaining notes are on the crystal's structure and ground state.", "r²SCAN+U can choose the wrong magnetic order, or give one to a crystal that really has none."], "caution": "The crystal's structure or ground state is in some doubt; see the notes after the results.", "structure": {"cell": {"a": 7.378, "c": 14.237}, "sites": [["Na", "2c", "1/3", "2/3", 0.25], ["Tl", "2b", 0, 0, 0], ["Pu", "2d", "2/3", "1/3", 0.25], ["Br", "12i", 0.0207, 0.3761, 0.6343]], "relaxed_in": "r²SCAN+U (U = 1 eV on Pu)", "starting_structure": "a calculated one from the Alexandria database"}, "values": {"sites": {"Na": {"Vzz_1e21_V_per_m2": 0.045, "asymmetry": 0.0, "isotope": "23Na", "quadrupole_coupling_size_MHz": 0.114, "highest_NQR_line_MHz": 0.057}, "Tl": {"Vzz_1e21_V_per_m2": -0.95, "asymmetry": 0.0}, "Pu": {"Vzz_1e21_V_per_m2": null}, "Br": {"Vzz_1e21_V_per_m2": 12.6, "asymmetry": 0.55, "Vzz_axis": "towards a neighbouring Pu", "isotope": "79Br", "quadrupole_coupling_size_MHz": 94.1, "highest_NQR_line_MHz": 49.4}}}, "ground_state": {"method": "r²SCAN+U", "program": "dft", "energy_above_hull_meV_per_atom": 21, "magnetic_order": "ferromagnetic", "kind_of_order_is_decided_in_this_method": false}, "notes_on_the_results": {"notes": ["In 10²¹ V/m², Vzz comes out as −20.4 (asymmetry 0.00) at Pu. That isn't given as a value, since the f shell may be partly filled, and this calculation can't be relied on for which of its orbitals are filled.", "By Löwdin's projections, Br's p orbital along the axis of Vzz holds 1.69 electrons, and the two across it 1.83 each on average. These counts move charge from anions to cations, so they compare only between sites with like neighbours, and to about 0.03 electron. In our tests an imbalance of under 0.2 electron followed the gradient poorly.", "The remaining notes are on the crystal's structure and ground state.", "The ground state's moments on plutonium are the spins alone, without the orbital moments that spin–orbit coupling brings. The real moments on plutonium, and their order, may be quite different, or they may vanish.", "The magnetic order is undecided, since the lowest states are too close to rank with confidence. The spins lie 7.4 Å or more apart and hardly couple, so they would be paramagnetic at all but the lowest temperatures.", "The gap depends on the order: in r²SCAN+U and on the same k-points, another state, with opposed spins and no net moment, has a gap that is 0.07 eV wider.", "The electrons with a U may settle in several states, and this is the lowest that a search found in this cell."]}, "run_times": {"this_property": ["r²SCAN+U single point with electric field gradients (18 atoms, 75 k-points, spin-polarised): 16 s on 16 vCPUs (AMD EPYC).", "r²SCAN+U single point (18 atoms, 75 k-points, spin-polarised): 48 s on 16 vCPUs (Intel Xeon).", "Together these used 17 vCPU-minutes."]}}